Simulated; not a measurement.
{"formula": "C15H15F2NO3", "space_group": "P-1", "property": "Bader charges", "method": {"name": "r²SCAN+rVV10, with Bader's analysis of the density", "program": "our DFT code", "known_error": "In our tests on over 100 crystals, our DFT code's and VASP's mean charges of an element differed by 0.01 e in the median, and by about 0.3 e at most, in perchlorates, where our DFT code's match a calculation with all the electrons."}, "notes": ["Sites are numbered by element in the order of the structure's list, and are given only where an element's atoms differ by 0.05 e or more.", "A Bader charge is not an oxidation state: in a salt it's usually smaller, and in an alloy it also counts how the atoms share the space.", "Our own script averages the atoms' charges, and gives any maximum of the density on a bond between two like atoms of a non-metal or metalloid to those atoms.", "The remaining notes are on the crystal's structure and ground state.", "In a crystal of molecules, the gap in r²SCAN+rVV10 was typically 35 to 45% narrower than by G₀W₀ in our tests."], "values": {"mean_charges_e": {"C": 0.36, "H": 0.07, "O": -1.21, "N": -1.32, "F": -0.69}, "charges_of_unlike_sites_e": {"C1": 0.35, "C2": 1.49, "C3": 0.01, "C4": 0.01, "C5": -0.01, "C6": 0.05, "C7": 0.44, "C8": 0.42, "C9": 0.03, "C10": 0.07, "C11": -0.01, "C12": 0.0, "C13": 0.34, "C14": 0.46, "C15": 1.7, "H1": 0.11, "H2": 0.07, "H3": 0.1, "H4": 0.03, "H5": 0.12, "H6": 0.04, "H7": 0.04, "H8": 0.08, "H9": 0.05, "H10": 0.05, "H11": 0.08, "H12": 0.05, "H13": 0.04, "H14": 0.04, "H15": 0.08, "O1": -1.24, "O2": -1.16, "O3": -1.22}, "mean_basin_volumes_Å3": {"C": 8.7, "H": 6.3, "O": 16.6, "N": 11.4, "F": 15.4}}, "structure": {"cell": {"a": 8.218, "b": 8.925, "c": 9.886, "alpha": 69.04, "beta": 73.43, "gamma": 84.43}, "sites": [["C", "2i", 0.027, 0.1448, 0.2984], ["C", "2i", 0.031, 0.4111, 0.2676], ["C", "2i", 0.0489, 0.1248, 0.6493], ["C", "2i", 0.0779, -0.0099, 0.3064], ["C", "2i", 0.1438, 0.8122, 0.6679], ["C", "2i", 0.1563, 0.6361, 0.6918], ["C", "2i", 0.2172, 0.0805, 0.614], ["C", "2i", 0.2202, 0.8671, 1.0091], ["C", "2i", 0.2274, 0.5473, 0.8305], ["C", "2i", 0.2289, 0.3697, 0.8734], ["C", "2i", 0.2607, 0.5975, 0.5539], ["C", "2i", 0.2698, 0.9256, 0.6221], ["C", "2i", 0.3111, 0.2778, 0.2294], ["C", "2i", 0.3662, 0.2842, 0.8388], ["C", "2i", 0.3747, 0.1081, 0.8767], ["H", "2i", 0.0175, 0.2472, 0.6446], ["H", "2i", 0.0876, 0.8351, 0.0629], ["H", "2i", 0.112, 0.303, 0.9357], ["H", "2i", 0.1512, 0.5806, 0.9261], ["H", "2i", 0.2109, 0.9585, 0.2783], ["H", "2i", 0.2149, 0.6636, 0.4557], ["H", "2i", 0.2537, 0.4696, 0.574], ["H", "2i", 0.2945, 0.8165, 0.0901], ["H", "2i", 0.2694, 0.8273, 0.9131], ["H", "2i", 0.3502, 0.1726, 0.3113], ["H", "2i", 0.3485, 0.3873, 0.2379], ["H", "2i", 0.3718, 0.2726, 0.1175], ["H", "2i", 0.356, 0.593, 0.8019], ["H", "2i", 0.3934, 0.6306, 0.5281], ["H", "2i", 0.4035, 0.8967, 0.5933], ["O", "2i", 0.0857, 0.5433, 0.2436], ["O", "2i", 0.225, 0.0397, 0.9592], ["O", "2i", 0.4978, 0.9627, 0.1638], ["N", "2i", 0.1285, 0.2792, 0.26], ["F", "2i", 0.3388, 0.1946, 0.569], ["F", "2i", 0.4823, 0.6438, 0.239]], "relaxed_in": "r²SCAN+rVV10", "starting_structure": "a measured one from the Crystallography Open Database"}, "ground_state": {"method": "r²SCAN+rVV10", "program": "our DFT code", "energy_above_hull_meV_per_atom": 243, "magnetic_order": "none"}, "notes_on_the_results": {"notes": ["The basins leave out 2% of the cell, where the density is under 0.001 electrons per bohr³.", "The remaining notes are on the crystal's structure and ground state.", "Its volume ends 9% smaller than in the measured structure from which it began. The calculation leaves out thermal and zero-point expansion."]}, "run_times": {"this_property": ["Our DFT code, r²SCAN+rVV10 single point with Bader charges (72 atoms, 72 k-points): 57 s on 16 vCPUs (AMD EPYC)."]}}